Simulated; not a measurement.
{"formula": "Y2MgAu4In", "space_group": "P4/mmm", "property": "Mössbauer parameters", "of": {"nucleus": "197Au"}, "method": {"name": "r²SCAN", "program": "dft", "known_error": "Those of linear gold(I) were 11 to 38% too small, and those of square-planar gold(III) up to 1.9 mm/s off, most of all where the measured one is near zero."}, "notes": ["Spin–orbit coupling is left out, which can move the gradients at and beside Au and In. In our tests it moved some heavy elements' by next to nothing, and Bi's in Bi₂Se₃ by over half.", "The line was fitted to shifts from −1.47 to +2.45 mm/s, so one outside that range may be further off."], "structure": {"cell": {"a": 4.893, "c": 6.94}, "sites": [["Y", "1a", 0, 0, 0], ["Y", "1d", 0.5, 0.5, 0.5], ["Mg", "1b", 0, 0, 0.5], ["Au", "4i", 0, 0.5, 0.2595], ["In", "1c", 0.5, 0.5, 0]], "relaxed_in": "r²SCAN", "starting_structure": "a calculated one from the Open Quantum Materials Database"}, "values": {"sites": {"Au": {"isomer_shift_mm_per_s": null, "quadrupole_splitting_mm_per_s": 0.12, "Vzz_1e21_V_per_m2": 1.11, "asymmetry": 0.33, "Vzz_axis": "at right angles to c"}}}, "ground_state": {"method": "r²SCAN", "program": "dft", "energy_above_hull_meV_per_atom": 28, "magnetic_order": "none"}, "notes_on_the_results": {"notes": ["The parameters are for atoms at rest. Velocities are for the γ ray of 77.3 keV. The splitting has the sign of eQVzz, for the ground level's tabulated quadrupole moment Q of +547 mb (Stone, IAEA, INDC(NDS)-0833, 2021).", "At Au the isomer shift comes out as +5.28 mm/s.", "At Au, a coarser mesh of k-points changes the quadrupole splitting by 0.02 mm/s.", "By Löwdin's projections in the DFT code, Au's d orbitals hold 9.66 electrons, and dxy + dx²−y² − (dxz + dyz)/2 − dz² is −0.02, with z along the axis of Vzz. These counts move charge from anions to cations, so they compare only between sites with like neighbours, and to about 0.03 electron. A positive imbalance makes Vzz more positive, but uneven p orbitals, which aren't counted, often outweigh it.", "The isomer shift is against a source in Pt, from the density at the nucleus by a straight line that is fitted to the measured shifts of 12 sites. It misses those by nearly a fifth of their range, so the shift isn't given as a value."]}, "run_times": {"this_property": ["r²SCAN single point with electric field gradients (8 atoms, 2,304 k-points): 2.1 min on 4 vCPUs (Intel Xeon).", "r²SCAN single point with electric field gradients on a coarser k-mesh as a check (8 atoms, 1,134 k-points): 53 s on 4 vCPUs (Intel Xeon).", "r²SCAN single point (8 atoms, 490 k-points): 18 s on 4 vCPUs (AMD EPYC).", "Together these used 13 vCPU-minutes."]}}